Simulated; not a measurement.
{"formula": "NiV3O8", "space_group": "P1", "property": "Bader charges", "method": {"name": "r²SCAN+U (U = 2.4 eV on Ni and 1 eV on V), with Bader's analysis of the density", "program": "our DFT code", "known_error": "In our tests on over 100 crystals, our DFT code's and VASP's mean charges of an element differed by 0.01 e in the median, and by about 0.3 e at most, in perchlorates, where our DFT code's match a calculation with all the electrons."}, "notes": ["Sites are numbered by element in the order of the structure's list, and are given only where an element's atoms differ by 0.05 e or more.", "A Bader charge is not an oxidation state: in a salt it's usually smaller, and in an alloy it also counts how the atoms share the space.", "Our own script averages the atoms' charges, and gives any maximum of the density on a bond between two like atoms of a non-metal or metalloid to those atoms.", "The remaining notes are on the crystal's structure and ground state.", "In our tests on oxides, the gap in r²SCAN with a U missed measured ones by 0.5 eV on average, and was about as often too wide as too narrow.", "r²SCAN+U can choose the wrong magnetic order, or give one to a crystal that really has none."], "caution": "The crystal's structure or ground state is in some doubt; see the notes after the results.", "structure": {"cell": {"a": 3.796, "b": 6.261, "c": 6.298, "alpha": 74.3, "beta": 89.87, "gamma": 72.44}, "sites": [["Ni", "1a", 0, 0, 0], ["V", "1a", 0.5795, 0.828, 0.396], ["V", "1a", 0.7534, 0.6079, 0.9815], ["V", "1a", 0.8797, 0.2129, 0.4138], ["O", "1a", 0.0441, 0.9005, 0.3517], ["O", "1a", 0.1702, 0.6491, 0.9855], ["O", "1a", 0.4182, 0.1525, 0.3794], ["O", "1a", 0.5441, 0.9052, 0.0588], ["O", "1a", 0.6432, 0.7034, 0.6805], ["O", "1a", 0.7376, 0.5183, 0.3314], ["O", "1a", 0.8484, 0.3159, 0.0434], ["O", "1a", 0.9219, 0.142, 0.6801]], "relaxed_in": "r²SCAN+U (U = 2.4 eV on Ni and 1 eV on V)", "starting_structure": "a calculated one from the Alexandria database"}, "values": {"mean_charges_e": {"Ni": 1.41, "V": 2.31, "O": -1.04}, "charges_of_unlike_sites_e": {"V1": 2.24, "V2": 2.36, "V3": 2.34, "O1": -1.18, "O2": -0.98, "O3": -1.1, "O4": -1.19, "O5": -0.99, "O6": -1.06, "O7": -1.0, "O8": -0.85}, "mean_basin_volumes_Å3": {"Ni": 8.7, "V": 6.7, "O": 13.2}}, "ground_state": {"method": "r²SCAN+U", "program": "our DFT code", "energy_above_hull_meV_per_atom": 51, "magnetic_order": "ferromagnetic", "kind_of_order_is_decided_in_this_method": false}, "notes_on_the_results": {"notes": ["The remaining notes are on the crystal's structure and ground state.", "The crystal's relaxation began in space group Cm with 12 atoms in the primitive cell, and didn't keep that symmetry.", "The magnetic order is undecided, since the lowest states are too close to rank with confidence."]}, "run_times": {"this_property": ["Our DFT code, r²SCAN+U single point with Bader charges (24 atoms, 144 k-points, spin-polarised): 2.0 min on 16 vCPUs (AMD EPYC)."]}}